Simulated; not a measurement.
{"formula": "La3WO6Cl3", "space_group": "P6_3/m", "property": "large polarons", "method": {"name": "r²SCAN, by Fröhlich's model and Feynman's solution of it, from the band masses, the Born charges and the vibrations at Γ", "program": "dft", "known_error": "In our tests on six simple semiconductors and halides, the electrons' coupling lay within 20% of the value that follows from measurements in five (listed by Devreese, arXiv:cond-mat/0004497) and was half of it in CuCl (whose measured phonon we took from memory), and holes, edges of d or f bands and compounds of Pb, Bi or Po weren't tested."}, "notes": ["Spin–orbit coupling is left out. Where an edge is made of the levels of W, other than s levels, it can change that carrier's mass severalfold, and the other values change with the mass.", "Masses are in electron masses, at the polar phonons' energy from each band edge, and α is the Fröhlich coupling. The model leaves out short-range forces, which can trap a carrier whatever its α.", "The remaining notes are on the crystal's structure and ground state.", "In a wide-gap oxide of Ti, V, Nb, Ta, Mo or W, the gap in r²SCAN is typically 0 to 15% below the measured edge of absorption, by our tests."], "structure": {"cell": {"a": 9.446, "c": 5.447}, "sites": [["La", "6h", 0.4054, 0.0899, 0.25], ["W", "2c", "1/3", "2/3", 0.25], ["O", "12i", 0.1635, 0.5273, 0.0229], ["Cl", "6h", 0.0476, 0.8062, 0.25]], "relaxed_in": "r²SCAN", "starting_structure": "a measured one from the Crystallography Open Database"}, "values": {"electron_frohlich_coupling": null, "electron_polaron_binding_meV": null, "electron_polaron_mass_m_e": null, "hole_frohlich_coupling": null, "hole_polaron_binding_meV": null, "hole_polaron_mass_m_e": null, "mean_longitudinal_polar_phonon_meV": 51}, "ground_state": {"method": "r²SCAN", "program": "dft", "energy_above_hull_meV_per_atom": 0, "magnetic_order": "none"}, "notes_on_the_results": {"notes": ["ε∞ is 4.49 and ε₀ is 17.1, and 1/ε∞ − 1/ε₀, as a mean over directions, is 0.164. The longitudinal polar modes that screen most lie between 23 and 81 meV. One mean stands for them only roughly.", "Electrons, at Γ: the conductivity mass is 3.6, and α uses ⟨√m⟩² = 6.8. Summed over the polar modes, α is 7.29, and with a mean phonon of 50 meV the length √(ħ/2mω) is 3.3 Å. The polaron is bound by 429 meV, and its mass is 160. With the band's anisotropy, the coupling is taken to add to the polaron's mass as α = 8.48 would in a round band. By direction and band, the masses run from about 2.6 to 19 or more, so one mass stands for them only roughly. The polaron's binding and mass are unsure, since so strongly coupled a carrier may well trap itself and hop, which a large polaron's model doesn't describe. None of these numbers for the electrons counts as a value, since in r²SCAN another valley at M, or a flat stretch of the band, lies within 0.05 eV of their edge, and the model leaves that out.", "Holes, at Γ: the conductivity mass is 1.1, and α uses ⟨√m⟩² = 1.3. Summed over the polar modes, α is 3.20, and with a mean phonon of 50 meV the length √(ħ/2mω) is 7.6 Å. The polaron is bound by 168 meV, and its mass is 2.8. With the band's anisotropy, the coupling is taken to add to the polaron's mass as α = 4.16 would in a round band. By direction and band, the masses run from about 0.42 to 3.4 or more, so one mass stands for them only roughly. None of these numbers for the holes counts as a value, since in r²SCAN another valley at K, or a flat stretch of the band, lies within 0.05 eV of their edge, and the model leaves that out."]}, "run_times": {"this_property": ["r²SCAN DFPT Γ-point phonons, permittivity and Born charges with their ground state (26 atoms, 45 k-points, further k-points of its own for the field's response): 68 s on 16 vCPUs (AMD EPYC).", "r²SCAN single point with band energies, 4 runs (26 atoms, 45 k-points): from 8 s (bands at 15 k-points) to 16 s (bands at 49 k-points) on 16 vCPUs (AMD EPYC), summing to 45 s.", "r²SCAN single point with band energies, 2 runs (26 atoms, 45 k-points, bands at 7 k-points): 17 to 19 s each on 4 vCPUs (AMD EPYC).", "Together these used 33 vCPU-minutes."]}}